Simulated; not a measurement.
{"formula": "La4SiAsSe2", "space_group": "P2/m", "property": "optical response and colour of a metal", "method": {"name": "r²SCAN+rVV10", "program": "dft", "known_error": "In our tests on 21 metals, its reflectance near 633 nm missed the measured one by 4 percentage points in the median, but by 19 to 28 in copper, TiN and AuAl₂, and in an earlier test by 38 in VN."}, "notes": ["The spectrum is that of independent particles, without local fields or spin–orbit coupling. The free electrons' damping isn't calculated, but taken as 0.1 eV. The transitions between bands are smeared by 0.1 eV, and their lifetimes, which would smooth peaks and dips, are left out.", "A reflectance is a flat surface's at normal incidence, and the colour is that of its mirror reflection in daylight. They and ε are means over polarisations. The film is free-standing and has that mean ε, and the sunlight is AM1.5G. The sphere is far smaller than the wavelength, and a value for a range is a mean over photon energy. The dip is the lowest clear local minimum from 390 to 750 nm, and its place is only rough.", "r²SCAN+rVV10 misplaces the f levels of La, so the transitions from or to them are unreliable.", "The lowest plasmon is taken as the first energy at which ε₁ rises through zero with an ε₂ under 2, or under 5 if that zero is sharp. The strongest peak of energy loss can lie far higher."], "structure": {"cell": {"a": 7.544, "b": 4.353, "c": 7.548, "beta": 109.47}, "sites": [["La", "2m", 0.2506, 0, 0.7607], ["La", "2n", 0.2448, 0.5, 0.2402], ["Si", "1a", 0, 0, 0], ["As", "1e", 0.5, 0.5, 0], ["Se", "1f", 0, 0.5, 0.5], ["Se", "1g", 0.5, 0, 0.5]], "relaxed_in": "r²SCAN+rVV10", "starting_structure": "a calculated one from the Alexandria database"}, "values": {"unscreened_plasma_energy_of_free_electrons_eV": 3.25, "polarisation_of_plasmon_and_onset": "none, as they are those of the mean ε", "lowest_plasmon_eV": 0.89, "interband_onset_eV": null, "width_of_clear_window_above_plasmon_eV": 0.0, "reflectance_percent": {"450 nm": 31, "550 nm": 27, "633 nm": 27, "650 nm": 27}, "permittivity_at_633_nm": {"ε1": 5.4, "ε2": 5.8}, "dip_in_reflectance": {"wavelength_nm": 600, "reflectance_percent": 26}, "interband_ε2": {"0.5 eV": 1.0, "0.75 eV": 0.86, "1 eV": 2.4, "1.25 eV": 6.3, "1.5 eV": 7.1, "2 eV": 5.5, "3 eV": 7.6, "5 eV": 7.7}, "colour_CIELAB": {"L*": 59, "a*": 1, "b*": -6, "C*": 6}, "sunlight_absorbed_by_an_opaque_piece_percent": 67, "daylight_through_a_10_nm_film_percent": 55, "width_of_hyperbolic_range_eV": 0.0, "absorption_of_a_small_sphere_in_water_um2_per_um3": {"400 to 700 nm": 12, "700 to 1350 nm": 7.6}, "mean_interband_ε2_from_800_to_2500_nm": 3.6}, "ground_state": {"method": "r²SCAN+rVV10", "program": "dft", "energy_above_hull_meV_per_atom": 8, "magnetic_order": "none"}, "notes_on_the_results": {"notes": ["With the transitions between bands, the lowest plasmon lies at 0.89 eV, where the mean ε₁ rises through zero and ε₂, with the free electrons' part, is 3.0. With such a loss a zero counts only if its width is under a fifth of its energy, and this one's width is 0.16 eV, which depends on the assumed damping.", "Up to 8 eV, the mean ε₂ of the transitions between bands has local peaks of 7.2 at 1.5 eV, 7.7 at 2.9 eV, 8.8 at 5.6 eV and 8.2 at 6.7 eV. It is already over 1 at 0.3 eV, the lowest energy that is looked at, so no onset is given. But it falls under 1 higher up. Counting only energies below 5 eV, it stays there longest from 0.50 eV, and that stretch ends at 0.79 eV. It is over 1 at the plasmon, so no clear window, in which it would stay under 1, opens there.", "At 633 nm, depending on the polarisation, the reflectance runs from 26 to 28%, a contrast of 2 points.", "Between 0.5 and 5 eV, a small sphere of it in water absorbs with its most prominent peak at 0.82 eV, where its cross-section for each volume is 31 μm² per μm³ and ε is −3.3 + 2.3i for the polarisation that absorbs most. By 5 eV that cross-section has risen further, to 39. The sphere's plasmon needs ε₁ near −3.5 and a small ε₂.", "From 6.57 eV to 6.83 eV, ε₁ is negative for one polarisation and positive for another, and that is the widest of several such stretches. But to count as hyperbolic it has to be larger in size than ε₂ in both, and no such range is 0.05 eV wide. Within that stretch it comes nearest at 6.72 eV, where ε is −1.2 + 7.8i along b and 1.3 + 8.2i perpendicular to the ab plane."]}, "run_times": {"this_property": ["r²SCAN+rVV10 single point with independent-particle optics (8 atoms, 250 k-points, 161 bands, k·p interpolation between the k-points): 53 s on 16 vCPUs (AMD EPYC)."]}}